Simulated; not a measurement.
{"property": "binding energies and charge levels of a defect pair", "host": "wurtzite GaN", "formula": "GaN", "space_group": "P6_3mc", "defect": "B on a site of Ga next to an interstitial Ga", "symbol": "B_Ga–Ga_i", "method": "The defects' values and the gaps are calculated by DFT, and not measured. The main ones are the hybrid HSE06's, with r²SCAN's beside them where those were obtained. The program is the DFT code, a plane-wave PAW code, at 420 eV, with one mean-value k-point in each supercell. In every functional the cell is held at r²SCAN's lattice, and the host's sites and the distances between them are r²SCAN's. At each charge r²SCAN relaxed many starts in the small cell (sites, bonds made or broken, spins and random moves), and the best of those in the main cell. HSE06 then relaxed the best few at the charges that might be stable, with further starts where a carrier might settle on one atom. Charged cells have Kumagai and Oba's correction (Phys. Rev. B 89, 195205), by our own code, with the static permittivity. Band edges are the perfect crystal's in the same functional, a hybrid's from a coarse mesh plus r²SCAN's change to a fine one, and they aren't shifted to the measured gap. As a check of the size, r²SCAN's lowest structures were relaxed again in the large cell. There is no spin–orbit coupling, dispersion term or vibrational energy. Each run's spin is collinear and fixed. Open shells with no net spin were tried only on dangling bonds in a covalent crystal, or where some moments had turned over by themselves. Holes on separate anions were mostly tried only with parallel spins, so their net spin is undecided.", "known_error": "Against 60 measured levels of pairs, most of them in Si and none a deep one in an oxide, this method's HSE06 missed by 0.09 eV on average and by at most 0.42, so close levels or spins may be in the wrong order, and 14 of the 60 came out metastable or at or beyond a band's edge. Against 18 measured binding energies HSE06 missed by 0.21 eV on average and by at most 0.74, nearly always binding too strongly. Other functionals' values weren't checked against measurements. Levels in wide-gap oxides and nitrides are probably less sure, since they move with the share of exact exchange. The large cell moved about 95% of r²SCAN's levels and bindings by 0.09 eV or less, though it tends to move a layered host's further. Searching 61 defects again, with three times the random moves, found a lower state in HSE06 for 5 of them, by 0.2 to 0.5 eV, and at 7 of 183 stable charges.", "definitions": "The two parts are nearest neighbours of their kinds of site, and an interstitial lies beside its partner or on an atom beside it. A binding energy is the separate parts' energy less the pair's, so it's positive where they attract. At a fixed charge the parts share it in the cheapest way that their counted states allow, which may leave a hole (h⁺) or an electron (e⁻) to the crystal. At a given Fermi level each has its own stable charge, and electrons come and go at that level. A neutral defect is the lowest of its neutral state and its charged ones with their carriers given to the crystal, at the band's edge or self-trapped. Each charge has the lowest sites, shape and spin that were found for it, so a level may join states on unlike sites. Levels are thermodynamic. Stable charges, structures and unlabelled values are HSE06's. A level at or just beyond an edge is of a localised state, and may lie inside the real gap, above all where HSE06's is too narrow. Another functional's values are for the same charges, from its own valence band, and may lie outside its own gap. They're left out where no such state was obtained in it, or its lowest isn't counted. A state isn't counted if a carrier has over 30% of its weight spread on the far half of the atoms, so shallow, hydrogen-like levels are missing, and such a donor or acceptor shows as charged across the gap. Nor is one in which the host breaks down at an extreme charge, by joining its anions with more holes than the parts bring or by further atoms leaving their sites, though most that have a milder charge's shape do count, as do most pairs with v_O at +2. Such states weren't searched in full. A state's energy is its cell's less the perfect cell's, with its electrons exchanged at the valence band's top and no reservoir for its atoms. Its nearest atoms are in Å from its middle. An atom's moment is the spin in its share of the cell, which can be a neighbour's dangling bond's. A small v is a vacancy.", "notes_with_values_in_HSE06_unless_they_name_another_method": ["Some of these results are doubtful; see the notes after them."], "band_gap_eV": {"HSE06": 3.2, "r2SCAN": 2.35}, "binding_energies": {"at_fixed_charge": [{"reaction": "B_Ga(0) + Ga_i(+3) → B_Ga–Ga_i(+3)", "binding_eV": {"HSE06": 3.31, "r2SCAN": 3.17, "r2SCAN_in_the_large_cell": 3.14}}, {"reaction": "B_Ga(0) + Ga_i(+1) → B_Ga–Ga_i(+1)", "binding_eV": {"HSE06": 3.51, "r2SCAN": 3.51, "r2SCAN_in_the_large_cell": 3.49}}, {"reaction": "B_Ga(0) + Ga_i(+1) + e⁻ → B_Ga–Ga_i(0)", "binding_eV": {"HSE06": 3.66}}, {"reaction": "B_Ga(0) + Ga_i(+1) + 2 e⁻ → B_Ga–Ga_i(-1)", "binding_eV": {"HSE06": 3.71}}], "by_fermi_level_in_HSE06": [{"fermi_level": "the valence band's top", "reaction": "B_Ga(+1) + Ga_i(+3) + e⁻ → B_Ga–Ga_i(+3)", "binding_eV": {"HSE06": 3.27}}, {"fermi_level": "mid-gap", "reaction": "B_Ga(0) + Ga_i(+3) → B_Ga–Ga_i(+3)", "binding_eV": {"HSE06": 3.31}}, {"fermi_level": "the conduction band's bottom", "reaction": "B_Ga(0) + Ga_i(+1) + 2 e⁻ → B_Ga–Ga_i(-1)", "binding_eV": {"HSE06": 3.71}}], "between_neutral_defects_in_HSE06": {"binding_eV": {"HSE06": 3.66}, "with_their_carriers_in_the_crystal": ["Ga_i(+1)"]}}, "stable_charges_in_HSE06": [3, 1, 0, -1], "charge_transition_levels": [{"transition": "(+3/+1)", "above_valence_band_eV": {"HSE06": 1.9, "r2SCAN": 1.25, "r2SCAN_in_the_large_cell": 1.25}, "below_conduction_band_in_HSE06_eV": 1.3}, {"transition": "(+1/0)", "above_valence_band_eV": {"HSE06": 3.05, "r2SCAN": 2.4, "r2SCAN_in_the_large_cell": 2.41}, "below_conduction_band_in_HSE06_eV": 0.15}, {"transition": "(0/-1)", "above_valence_band_eV": {"HSE06": 3.14, "r2SCAN": 2.61, "r2SCAN_in_the_large_cell": 2.61}, "below_conduction_band_in_HSE06_eV": 0.05}], "levels_of_metastable_charges_between": [{"transition": "(+3/+2)", "above_valence_band_eV": {"HSE06": 2.61, "r2SCAN": 1.96}, "below_conduction_band_in_HSE06_eV": 0.59}, {"transition": "(+2/+1)", "above_valence_band_eV": {"HSE06": 1.19, "r2SCAN": 0.54}, "below_conduction_band_in_HSE06_eV": 2.01}], "parts_alone": {"B_Ga": {"stable_charges_in_HSE06": [1, 0], "charge_transition_levels": [{"transition": "(+1/0)", "above_valence_band_eV": {"HSE06": 0.04, "r2SCAN": -0.42, "r2SCAN_in_the_large_cell": -0.44}, "below_conduction_band_in_HSE06_eV": 3.15}]}, "Ga_i": {"stable_charges_in_HSE06": [3, 2, 1], "charge_transition_levels": [{"transition": "(+3/+2)", "above_valence_band_eV": {"HSE06": 1.97, "r2SCAN": 1.33, "r2SCAN_in_the_large_cell": 1.33}, "below_conduction_band_in_HSE06_eV": 1.23}, {"transition": "(+2/+1)", "above_valence_band_eV": {"HSE06": 2.02, "r2SCAN": 1.51, "r2SCAN_in_the_large_cell": 1.51}, "below_conduction_band_in_HSE06_eV": 1.17}]}}, "states": [{"method": "HSE06", "charge": 3, "stable_for_fermi_levels_eV": [0.0, 1.9], "net_spin_μB": 0, "structure": "One B lies between the sites, with 3 N at 1.49 Å and 3 Ga at 2.26 Å.", "energy_eV": {"HSE06": -157.63}, "of_which_Kumagai_Oba_correction_eV": 1.553, "nearest_atoms": ["B 0.00 0.00 0.00", "N 1.28 0.74 0.08", "N -1.28 0.74 0.08", "N 0.00 -1.49 0.08", "Ga 1.79 -1.03 0.91", "Ga -1.79 -1.03 0.91", "Ga 0.00 2.07 0.91", "Ga -1.58 0.92 -1.94", "Ga 1.59 0.92 -1.94", "Ga 0.00 -1.84 -1.95"]}, {"method": "HSE06", "charge": 2, "stable_for_fermi_levels_eV": null, "net_spin_μB": 1, "structure": "One B lies between the sites, with 3 N at 1.59 Å and 6 Ga at 2.32 to 2.47 Å. Its largest moments, in μB, are 0.47 on B.", "energy_eV": {"HSE06": -155.02}, "of_which_Kumagai_Oba_correction_eV": 0.74}, {"method": "HSE06", "charge": 1, "stable_for_fermi_levels_eV": [1.9, 3.05], "net_spin_μB": 0, "structure": "One B lies 0.44 Å from a 4-fold site of N, with 1 N at 1.27 Å and 4 Ga at 1.94 to 2.46 Å. Of the host's other atoms, these have drawn apart: Ga–N from 1.95 to 3.21 Å.", "energy_eV": {"HSE06": -153.832}, "of_which_Kumagai_Oba_correction_eV": 0.225, "nearest_atoms": ["B 0.00 0.00 0.00", "N 1.02 -0.59 -0.47", "Ga -1.58 0.91 0.66", "Ga 0.43 -2.31 0.54", "Ga 2.22 0.78 0.54", "Ga 0.43 -0.25 -2.41"], "next_state_found": {"method": "HSE06", "higher_by_eV": {"HSE06": 0.12}, "net_spin_μB": 0, "structure": "One B lies 0.53 Å from a 4-fold site of N, with 1 N at 1.27 Å and 4 Ga at 1.94 to 2.47 Å. Of the host's other atoms, these have drawn apart: Ga–N from 1.95 to 3.21 Å."}}, {"method": "HSE06", "charge": 0, "stable_for_fermi_levels_eV": [3.05, 3.14], "net_spin_μB": 1, "structure": "One B lies 0.39 Å from a 4-fold site of N, with 1 N at 1.32 Å and 2 Ga at 2.00 to 2.02 Å. Of the host's other atoms, these have drawn apart: Ga–N from 1.95 to 2.99 Å and Ga–N from 1.95 to 2.74 Å. Its largest moments, in μB, are 0.32 on N, 0.21 on B, 0.13 on Ga and 0.10 on Ga.", "energy_eV": {"HSE06": -150.784}, "of_which_Kumagai_Oba_correction_eV": 0, "nearest_atoms": ["B 0.00 0.00 0.00", "N -0.81 0.47 0.93", "Ga -0.22 0.13 -1.98", "Ga 1.56 -0.90 0.90", "Ga -2.15 -0.85 1.03", "Ga -0.34 2.29 1.03"], "next_state_found": {"method": "HSE06", "higher_by_eV": {"HSE06": 0.1}, "net_spin_μB": 1, "structure": "One B lies 0.46 Å from a 4-fold site of N, with 1 N at 1.31 Å and 2 Ga at 1.97 to 2.01 Å. Of the host's other atoms, these have drawn apart: N–Ga from 1.95 to 2.99 Å and N–Ga from 1.95 to 2.61 Å. Its largest moments, in μB, are 0.34 on N, 0.22 on B, 0.12 on Ga and 0.10 on Ga."}}, {"method": "HSE06", "charge": -1, "stable_for_fermi_levels_eV": [3.14, 3.2], "net_spin_μB": 0, "structure": "One N lies between the sites, with 1 B at 1.39 Å and 3 Ga at 1.88 to 2.05 Å. One B lies 0.32 Å from a 4-fold site of N, with 1 N at 1.39 Å and 4 Ga at 1.96 to 2.46 Å. Those two atoms are 1.39 Å apart.", "energy_eV": {"HSE06": -147.642}, "of_which_Kumagai_Oba_correction_eV": 0.114, "nearest_atoms": ["N -0.38 0.22 0.53", "B 0.38 -0.22 -0.53", "Ga -1.76 -1.05 0.37", "Ga 0.04 2.05 0.37", "Ga 1.95 -1.12 0.21", "Ga 0.10 -0.06 -2.50", "Ga 0.08 -0.04 2.52", "N -1.63 -1.10 2.30", "N 0.14 1.97 2.30"], "next_state_found": {"method": "HSE06", "higher_by_eV": {"HSE06": 0.3}, "net_spin_μB": 0, "structure": "One N lies between the sites, with 1 B at 1.46 Å, 3 Ga at 1.94 to 1.97 Å and 1 N at 2.52 Å. One B lies 0.84 Å from a 4-fold site of N, with 2 N at 1.40 to 1.46 Å and 3 Ga at 1.97 to 2.42 Å. A 4-fold site of N is empty, 1.13 Å from the N and 2.47 Å from the B. Those two atoms are 1.46 Å apart. Of the host's other atoms, these have drawn together: Ga–Ga from 3.18 to 2.41 Å and N–Ga from 3.23 to 2.23 Å. Of the host's other atoms, these have drawn apart: Ga–N from 1.95 to 2.97 Å and N–Ga from 1.95 to 2.75 Å."}}], "search": {"charges_tried": [-3, -2, -1, 0, 1, 2, 3, 4, 5], "r2SCAN_relaxations_in_the_small_cell": 485, "r2SCAN_relaxations_in_the_main_cell": 43, "HSE06_relaxations": 13}, "host_crystal": {"lattice": "relaxed in r²SCAN", "primitive_cell_Å": ["3.1830 0.0000 0.0000", "-1.5915 2.7566 0.0000", "0.0000 0.0000 5.1833"], "atoms_Å": ["Ga 0.0000 1.8377 0.0001", "Ga 1.5915 0.9189 2.5917", "N 0.0000 1.8377 1.9530", "N 1.5915 0.9189 4.5447"], "static_permittivity_in_r2SCAN_xx_yy_zz": [9.6, 9.6, 10.6], "supercells": {"small": {"atoms": 72, "nearest_image_Å": 9.9}, "main": {"atoms": 156, "nearest_image_Å": 12.6, "matrix": [[3, -1, 1], [-2, -3, 2], [1, -2, -2]], "k_point": [0.23, 0.27, 0.25]}, "large": {"atoms": 312, "nearest_image_Å": 16.4}}}, "notes_on_the_results": {"notes_with_values_in_HSE06_unless_they_name_another_method": ["B_Ga–Ga_i(+3) is simply an interstitial B, since the Ga has taken the site back, so its binding is the gain from that exchange.", "B_Ga–Ga_i(-1) has more of the host's atoms off their sites than at +3, so its further carriers may be held by the rearranged host as much as by the defect."]}, "run_times": ["search of many r²SCAN relaxations, four at a time, in the small cell, 13 runs (72 to 73 atoms): 379 to 1,672 s each on 16 vCPUs (AMD EPYC).", "r²SCAN relaxation, in the main cell, 44 runs: 49 to 241 s each on 8 vCPUs (AMD EPYC, Intel Xeon).", "HSE06 band edges, in the primitive cell (4 atoms): 11 s on 32 vCPUs (AMD EPYC).", "r²SCAN band edges, in the primitive cell, 2 runs (4 atoms): 6 to 9 s each on 32 vCPUs (AMD EPYC).", "HSE06 relaxation, in the main cell, 14 runs: 6 to 13 s each on one H100.", "r²SCAN relaxation, in the large cell: 58 s on 32 vCPUs (AMD EPYC).", "r²SCAN relaxation, in the large cell, 4 runs: 5 to 10 s each on one H100."]}